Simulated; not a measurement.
{"formula": "LiFePuO6", "space_group": "P4_2nm", "property": "magnetic ground state among collinear orders", "method": {"name": "r²SCAN+U (U = 2.5 eV on Fe and 1 eV on Pu)", "program": "dft", "known_error": "On oxides and halides with a U in our tests, it told rightly whether a magnet has a net moment or is an antiferromagnet in 158 of 184, missed measured ordered moments by 0.3 μB on average, and gave an order to 10 of 11 that really have none."}, "notes": ["The moments are spins alone, and a site's is that within a sphere whose radius is about 0.4 of its atom's shortest bond.", "A label such as O1 counts that element's sites, in the structure's order.", "The values with spin–orbit coupling rest on a further run, with no atom moved and the spins started along c. All the others leave it out. A small change in an actinide's spin doesn't show that the coupling matters little.", "The moments on plutonium are the spins alone, without the orbital moment, which opposes the spin and is usually as large or larger. The real moments on plutonium, and their order, may be quite different, or they may vanish.", "In our tests on oxides, the gap in r²SCAN with a U missed measured ones by 0.5 eV on average, and was about as often too wide as too narrow.", "With spin–orbit coupling a gap in r²SCAN+U is usually too narrow, so it needn't be nearer the real one than the gap without."], "caution": "Some of these results are doubtful; see the notes after them.", "structure": {"cell": {"a": 4.849, "c": 8.751}, "sites": [["Li", "2a", 0, 0, 0], ["Fe", "2a", 0, 0, 0.3161], ["Pu", "2a", 0, 0, 0.6622], ["O", "4c", 0.1789, 0.1789, 0.4868], ["O", "4c", 0.1898, 0.1898, 0.8191], ["O", "4c", 0.1855, 0.1855, 0.1723]], "relaxed_in": "r²SCAN+U (U = 2.5 eV on Fe and 1 eV on Pu)", "starting_structure": "a calculated one from the Alexandria database"}, "values": {"magnetic_order": "ferromagnetic", "kind_of_order_is_decided_in_this_method": true, "net_moment_μB_per_formula_unit": 5.0, "magnetisation_T": 0.57, "site_moments_μB": {"Fe": 3.2, "Pu": 1.33, "O1": -0.1, "O2": -0.07, "O3": 0.03}, "with_spin_orbit": {"sizes_of_spin_moments_μB": {"Fe": 3.2, "Pu": 1.22}, "net_spin_moment_μB_per_formula_unit": 4.97}, "without_it_on_the_same_k_points": {"sizes_of_spin_moments_μB": {"Fe": 3.2, "Pu": 1.33}, "net_spin_moment_μB_per_formula_unit": 5.0}, "list_of_orders": [{"order": "parallel spins", "energy_meV_per_magnetic_atom": 0}, {"order": "spins opposed in none of the Fe–Pu pairs at 3.03 Å, half at 3.68 Å and all of the Fe–Fe pairs at 4.85 Å", "energy_meV_per_magnetic_atom": 2.1}, {"order": "spins opposed in none of the Fe–Pu pairs at 3.03 Å, 1/4 at 3.68 Å and half of the Fe–Fe pairs at 4.85 Å", "energy_meV_per_magnetic_atom": 8.0}, {"order": "spins opposed in all of the Fe–Pu pairs at 3.03 Å, none at 3.68 Å and none of the Fe–Fe pairs at 4.85 Å", "energy_meV_per_magnetic_atom": 9.6}]}, "ground_state": {"method": "r²SCAN+U", "program": "dft", "energy_above_hull_meV_per_atom": 184}, "notes_on_the_results": {"notes": ["By their coarse meshes of k-points, the list's energies can be several meV off.", "This is the lowest state found from 16 collinear starts. The list's distances and energies, per Fe or Pu atom, are from rougher runs with fewer k-points, on the structure relaxed from parallel spins. With the two compared states relaxed and with the full k-points, the best other state lies 1.7 meV per Fe or Pu atom higher. The best other state turns over less often than the simplest orders do, as with two layers up and two down, or unevenly, as with one spin in four. Against parallel spins, the lowest of the simplest lies at +9.0 meV per Fe or Pu atom with the full k-points. The gap depends on the magnetic order: on the k-points of the final runs in r²SCAN+U, an order with opposed spins at +1.7 meV per Fe or Pu atom has a gap about 0.4 eV wider than the given order's. The list leaves out further states, from +13.3 up.", "The electrons with a U may settle in several states, and this is the lowest that a search found in this cell."]}}